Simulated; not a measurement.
{"formula": "Mg3Pd4Ga4", "space_group": "Immm", "property": "plasma frequency and Fermi velocity", "method": {"name": "r²SCAN", "program": "The DFT code and BoltzTraP2 26.3.1", "known_error": "In our tests on 28 metals, its plasma frequencies missed the measured ones by 13% in the median and were mostly too high, most of all in the magnets Fe and FeSn, at 1.7 and 2.6 times the measured."}, "notes": ["BoltzTraP2 interpolated the bands from 1258 irreducible k-points. The sums over the Fermi surface are at 300 K, without spin–orbit coupling. The plasma frequency is Drude's, unscreened. All electrons are taken to have one mean free path λ, which isn't calculated. Correlations that make electrons heavier are left out."], "structure": {"cell": {"a": 3.172, "b": 7.9, "c": 14.67}, "sites": [["Mg", "2a", 0, 0, 0], ["Mg", "4j", 0.5, 0, 0.3982], ["Pd", "4h", 0, 0.2121, 0.5], ["Pd", "4i", 0, 0, 0.2467], ["Ga", "8l", 0, 0.2991, 0.3354]], "relaxed_in": "r²SCAN", "starting_structure": "a calculated one from the Alexandria database"}, "values": {"plasma_frequency_eV": 5.19, "rms_fermi_velocity_1e5_m_per_s": 7.6, "resistivity_times_mean_free_path_1e-16_ohm_m2": 14.9, "lowest_plasma_frequency_eV": 4.78, "highest_plasma_frequency_eV": 5.67, "resistivity_times_mean_free_path_along_best_axis_1e-16_ohm_m2": 13.8, "resistivity_times_mean_free_path_along_worst_axis_1e-16_ohm_m2": 16.7}, "ground_state": {"method": "r²SCAN", "program": "dft", "energy_above_hull_meV_per_atom": 78, "magnetic_order": "none"}, "notes_on_the_results": {"notes": ["The plasma frequency is 5.67 eV along c, 5.08 along a and 4.78 along b, with a root mean square of 5.19. On their own k-mesh, these sums have 0.30 states per eV and atom at the Fermi level.", "The resistivity times λ is 13.8 × 10⁻¹⁶ Ω m² along c, 14.6 along a and 16.7 along b, with a harmonic mean of 14.9."]}, "run_times": {"this_property": ["r²SCAN single point with band energies, 7 runs (11 atoms, 288 k-points): from 11 s (bands at 96 k-points) to 34 s (bands at 1,258 k-points) on 16 vCPUs (AMD EPYC), summing to 2.3 min.", "BoltzTraP2, band interpolation and Boltzmann transport, 4 runs (11 atoms): from 8 s (5 bands, 96 irreducible k-points) to 24 s (6 bands, 1,258 irreducible k-points) on 4 vCPUs (AMD EPYC), summing to 50 s.", "Together these used 40 vCPU-minutes."]}}